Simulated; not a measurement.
{"formula": "BaRhTaO6", "space_group": "P312", "property": "effective masses", "method": {"name": "r²SCAN without spin–orbit coupling or phonons, as the bare bands' conductivity masses, averaged over each edge's carriers at 300 K", "program": "The DFT code and BoltzTraP2 26.3.1"}, "notes": ["A carrier's mass is the harmonic mean over directions.", "The distance to the next band is the least at one k-point, among the states within 0.1 eV of the edge.", "The masses are averaged over magnetic domains.", "Spin–orbit coupling on its heavy atoms can change the masses markedly.", "The moments are held in their order, which a real crystal may have lost at 300 K. Another order, even of nearly the same energy, can halve or double a heavy mass.", "Values are capped at 50 mₑ. A heavier mass is only rough, and the interpolation's noise can make it far too light.", "The remaining notes are on the crystal's structure and ground state.", "The magnetic orders were compared without spin–orbit coupling, which is strong on Rh, and can change which is lowest.", "r²SCAN can choose the wrong magnetic order, or give one to a crystal that really has none."], "caution": "Some of these results are doubtful; see the notes after them.", "values": {"electron_mass_mₑ": 9.9, "electron_masses_by_direction_mₑ": {"in the ab plane": 6.6, "along c": "over 50"}, "electron_density_of_states_mass_mₑ": 12, "effective_density_of_conduction_states_at_300_K_per_cm3": 1.1e+21, "distance_to_the_next_conduction_band_of_its_spin_eV": 0.26, "hole_mass_mₑ": 4.7, "hole_masses_by_direction_mₑ": {"in the ab plane": 3.2, "along c": "over 50"}, "hole_density_of_states_mass_mₑ": 8.2, "effective_density_of_valence_states_at_300_K_per_cm3": 5.9e+20, "distance_to_the_next_valence_band_of_its_spin_eV": 0.3}, "structure": {"cell": {"a": 5.274, "c": 5.751}, "sites": [["Ba", "1a", 0, 0, 0], ["Rh", "1d", "1/3", "2/3", 0.5], ["Ta", "1f", "2/3", "1/3", 0.5], ["O", "6l", 0.004, 0.3867, 0.3089]], "relaxed_in": "r²SCAN", "starting_structure": "a calculated one from the Alexandria database"}, "ground_state": {"method": "r²SCAN", "program": "dft", "energy_above_hull_meV_per_atom": 119, "magnetic_order": "antiferromagnetic"}, "notes_on_the_results": {"notes": ["Electrons: 6.60 mₑ in the ab plane and 760 along c, with a harmonic mean of 9.85. Their density-of-states mass, with all bands and valleys, is 12.3 mₑ. At the edge's own wavevector, the next band of its spin lies 0.35 eV higher. Among the states within 0.1 eV of the edge, that vertical distance falls to about 0.26 eV.", "Holes: 3.16 mₑ in the ab plane and 230 along c, with a harmonic mean of 4.71. Their density-of-states mass, with all bands and valleys, is 8.19 mₑ. At the edge's own wavevector, the next band of its spin lies 0.57 eV lower. Among the states within 0.1 eV of the edge, that vertical distance falls to about 0.30 eV.", "HSE06 puts a band edge in another valley, so the masses may differ from these.", "The gap of these bands, 0.22 eV, is well under HSE06's, 1.36, but HSE06 can overstate the gaps of such compounds, so either may be the nearer.", "The real crystal may be a metal, without these band edges.", "The magnetic cell is twice as large as the crystal's primitive cell. That folds the bands, so the next band can be the same one, brought from another wavevector.", "The remaining notes are on the crystal's structure and ground state.", "A distortion to a lower symmetry strains the crystal by up to 1.2% and shifts atoms by up to 0.02 Å, which is averaged out in the structure that is given.", "Without a U, the gap in r²SCAN of a compound with moments on an open d shell can be several times too narrow."], "on_the_method": {"known_error": "We have no test on magnets or on bands as narrow as its electrons' and holes', whose masses depend strongly on the functional, and whose real carriers often hop as small polarons."}}, "run_times": {"this_property": ["r²SCAN single point with band energies, 6 runs (18 atoms, 147 k-points, spin-polarised): from 22 s (bands at 2 k-points) to 97 s (bands at 320 k-points) on 16 vCPUs (AMD EPYC), summing to 5.4 min.", "BoltzTraP2, band interpolation and Boltzmann transport (18 atoms, 8 bands, 582 irreducible k-points): 8 s on 4 vCPUs (AMD EPYC).", "Together these used 87 vCPU-minutes."]}}